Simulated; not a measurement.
{"formula": "Pb6WO6(BO3)2", "space_group": "Cmcm", "property": "spin–orbit splittings at the band edges", "method": {"name": "r²SCAN with spin–orbit coupling", "program": "dft", "known_error": "In our tests on 11 semiconductors with no atom heavier than tellurium, r²SCAN's split-off energies were typically 5% under the measured ones (in Carrier and Wei, arXiv:cond-mat/0403409), while its gaps are usually too narrow, and its spin splittings have had only one test against measurement (Sakano et al., arXiv:1205.3005)."}, "notes": ["The bands, and so the gap, were made self-consistent with spin–orbit coupling, with no atom moved.", "The crystal has an inversion, which with time reversal keeps every level twofold, so no band's spins are split.", "Coordinates of k are in the reciprocal axes of the conventional cell.", "The remaining notes are on the crystal's structure and ground state.", "The gap in r²SCAN+rVV10 is typically 20 to 30% too narrow, by our tests.", "With spin–orbit coupling a gap in r²SCAN+rVV10 is usually too narrow, so it needn't be nearer the real one than the gap without."], "caution": "The crystal's structure or ground state is in some doubt; see the notes after the results.", "structure": {"cell": {"a": 18.39, "b": 6.278, "c": 11.723}, "sites": [["Pb", "8g", 0.2075, 0.2013, 0.25], ["Pb", "16h", 0.1042, 0.2618, 0.5915], ["W", "4c", 0, 0.2274, 0.25], ["B", "8e", 0.2467, 0, 0], ["O", "8e", 0.171, 0, 0], ["O", "8f", 0, 0.0656, 0.1254], ["O", "8g", 0.0777, 0.3992, 0.25], ["O", "8g", 0.1455, 0.8747, 0.25], ["O", "16h", 0.2164, 0.443, 0.5972]], "relaxed_in": "r²SCAN+rVV10", "starting_structure": "a calculated one from the Materials Project"}, "values": {"r²SCAN_gap_without_the_coupling_eV": 2.66, "r²SCAN_gap_with_the_coupling_eV": 2.54, "valence_top_at": "zone-boundary point k = (1, 0, 0)", "conduction_bottom_at": "zone-boundary point k = (1, 0, 0)", "valence_spin_splitting_meV": 0, "valence_spin_splitting_coefficient_α_eV_Å": 0, "conduction_spin_splitting_meV": 0, "conduction_spin_splitting_coefficient_α_eV_Å": 0}, "ground_state": {"method": "r²SCAN+rVV10", "program": "dft", "energy_above_hull_meV_per_atom": 2, "magnetic_order": "none"}, "notes_on_the_results": {"notes": ["Without the coupling, neither edge is a threefold level that lies clear of the other bands, so no split-off energy is given.", "The remaining notes are on the crystal's structure and ground state.", "The ground state's band edges weren't searched for again with spin–orbit coupling, so its gap with that may be too wide."]}, "run_times": {"this_property": ["r²SCAN single point (42 atoms, 16 k-points): 24 s on 4 vCPUs (AMD EPYC).", "r²SCAN single point (42 atoms, 72 k-points): 16 s on 16 vCPUs (AMD EPYC).", "r²SCAN single point with band energies, 2 runs (42 atoms, 16 k-points): 13 s (bands at 12 k-points) and 30 s (bands at 29 k-points) on 16 vCPUs (AMD EPYC).", "r²SCAN+SOC single point with band energies (42 atoms, 16 k-points, with a search for the band edges over many further k-points): 52 s on 16 vCPUs (AMD EPYC).", "Together these used 31 vCPU-minutes."]}}